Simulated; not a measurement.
{"formula": "In5Bi2", "space_group": "C2/m", "property": "orbital make-up of the electronic states", "method": {"name": "r²SCAN+rVV10, with Löwdin's projections of the states", "program": "our DFT code", "known_error": "In our tests on 61 crystals, our DFT code and VASP agreed within 0.05 eV on a centre and 1 point on a share nine times in ten, but another choice of orbitals often changes a share by 10 to 60% of itself, and typically moves a centre by 0.1 eV, or by 0.3 for an early metal's d and 0.7 for a metal's p."}, "notes": ["Our DFT code projects the states on free atoms' orbitals, made orthogonal by Löwdin's method, and our own script averages over energy, so counts and shares are approximate.", "A shell's centre is the mean energy of the middle 80% of its filled states, over all its element's atoms, and its marks are the means around their 10% and 90% points. Its count includes its share of the bonds, so a formally empty shell has one too.", "Energies are from the Fermi level, and states are counted down to −17 eV. A shell may have gaps between its marks, so its centre is a mean and needn't be a level. Weight in a distant band can pull a mark far out, and the centre too.", "Densities of states are of both spins, and are converged to about 5%, except beside narrow peaks and in dips. Those at the Fermi level are averaged over about 0.1 eV, so beside a steep edge they take in its tail.", "The rest of the states lies in shells that aren't named, such as most elements' outer s, or in no orbital, as between the atoms.", "These states are calculated without spin–orbit coupling, which would split Bi 6p and In 5p."], "caution": "The crystal's structure or ground state is in some doubt; see the notes after the results.", "values": {"filled_shells": {"In 5s": {"electrons_per_atom": 1.4, "centre_eV": -4.61, "lower_mark_eV": -7.9, "upper_mark_eV": -1.0}, "In 5p": {"electrons_per_atom": 1.7, "centre_eV": null, "lower_mark_eV": null, "upper_mark_eV": -0.7}, "Bi 6s": {"electrons_per_atom": 1.8, "centre_eV": -10.62, "lower_mark_eV": -11.9, "upper_mark_eV": -4.5}, "Bi 6p": {"electrons_per_atom": 3.0, "centre_eV": -2.72, "lower_mark_eV": -6.5, "upper_mark_eV": -0.5}}, "states_at_the_fermi_level_per_eV_per_atom": 0.49, "mean_states_per_eV_per_atom_in_ranges_from_the_fermi_level": {"−1.5 to 0 eV": 0.49, "−0.3 to 0 eV": 0.45, "0 to 0.3 eV": 0.44, "0 to 1.5 eV": 0.48}, "shares_at_the_fermi_level_percent": {"In 5p": 43, "Bi 6p": 31, "In 5s": 20, "Bi 6s": 3, "the rest": 3}, "states_at_the_fermi_level_per_eV_per_atom_of_its_element": {"In 5s": 0.14, "In 5p": 0.3, "Bi 6s": 0.049, "Bi 6p": 0.54}}, "structure": {"cell": {"a": 16.36, "b": 6.802, "c": 7.671, "beta": 112.56}, "sites": [["In", "4g", 0, 0.2568, 0], ["In", "4i", 0.13, 0, 0.8661], ["In", "4i", 0.4364, 0, 0.6101], ["In", "8j", 0.2146, 0.2744, 0.2776], ["Bi", "4i", 0.0874, 0, 0.423], ["Bi", "4i", 0.3379, 0, 0.1626]], "relaxed_in": "r²SCAN+rVV10", "starting_structure": "a calculated one, made by putting other elements into a structure from the Materials Project or the Crystallography Open Database and relaxing it with the learned potential PET-OMat"}, "ground_state": {"method": "r²SCAN+rVV10", "program": "our DFT code", "energy_above_hull_meV_per_atom": 63, "magnetic_order": "none"}, "notes_on_the_results": {"notes": ["Part of In 5p lies far down, among the s bands, which pull its lower mark down to −9.9 eV, and can pull its centre too, which comes out at −3.71 eV, so neither is given as a value.", "Within 1.5 eV of the Fermi level the density of states, per eV and atom and averaged over about 0.1 eV, is highest (0.54) at −1.10 eV. Within 1.5 eV of the Fermi level it is lowest (0.41) at +0.30 eV.", "The remaining notes are on the crystal's structure and ground state.", "The crystal's relaxation moved far from the starting structure.", "Started from a learned potential's guess instead, DFT relaxes the crystal into another form, with space group C2/m and 28.24 Å³ per atom, which is 24 meV per atom lower, and which the energy above the hull doesn't count."]}, "run_times": {"this_property": ["Our DFT code, r²SCAN+rVV10 single point with density of states (14 atoms, 180 k-points, 1,210-point k-mesh for the density of states): 99 s on 16 vCPUs (AMD EPYC)."]}}